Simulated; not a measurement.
{"formula": "Fe2MnGa", "space_group": "I4/mmm", "property": "orbital make-up of the electronic states", "method": {"name": "r²SCAN, with Löwdin's projections of the states", "program": "our DFT code", "known_error": "In our tests on 61 crystals, our DFT code and VASP agreed within 0.05 eV on a centre and 1 point on a share nine times in ten, but another choice of orbitals often changes a share by 10 to 60% of itself, and typically moves a centre by 0.1 eV, or by 0.3 for an early metal's d and 0.7 for a metal's p."}, "notes": ["Our DFT code projects the states on free atoms' orbitals, made orthogonal by Löwdin's method, and our own script averages over energy, so counts and shares are approximate.", "A shell's centre is the mean energy of the middle 80% of its filled states, over all its element's atoms, and its marks are the means around their 10% and 90% points. Its count includes its share of the bonds, so a formally empty shell has one too.", "Energies are from the Fermi level, and states are counted down to −12 eV, or −17 for Ga 4s and Ga 4p. A shell may have gaps between its marks, so its centre is a mean and needn't be a level. Weight in a distant band can pull a mark far out, and the centre too.", "Densities of states are of both spins, and are converged to about 5%, except beside narrow peaks and in dips. Those at the Fermi level are averaged over about 0.1 eV, so beside a steep edge they take in its tail.", "The rest of the states lies in shells that aren't named, such as most elements' outer s, or in no orbital, as between the atoms. Most metals' empty p shells aren't projected on, so their neighbours' counts and shares take in part of that weight.", "The remaining notes are on the crystal's structure and ground state.", "r²SCAN puts the magnetic metals Cr, Fe and Co too low in energy beside many of their compounds, so one that has been made can seem unstable, most of all where that element is among its competing phases.", "r²SCAN can give a metal moments that are too large, or that the real one lacks, and can choose the wrong order."], "caution": "The crystal's structure or ground state is in some doubt; see the notes after the results.", "values": {"filled_shells": {"Fe 3d": {"electrons_per_atom": 6.8, "centre_eV": -2.68, "lower_mark_eV": -4.5, "upper_mark_eV": -0.8}, "Mn 3d": {"electrons_per_atom": 5.7, "centre_eV": -2.93, "lower_mark_eV": -4.6, "upper_mark_eV": -1.0}, "Ga 4s": {"electrons_per_atom": 1.3, "centre_eV": -7.61, "lower_mark_eV": -9.6, "upper_mark_eV": -3.0}, "Ga 4p": {"electrons_per_atom": 2.8, "centre_eV": -3.77, "lower_mark_eV": -6.6, "upper_mark_eV": -0.9}}, "states_at_the_fermi_level_per_eV_per_atom": 0.84, "mean_states_per_eV_per_atom_in_ranges_from_the_fermi_level": {"−1.5 to 0 eV": 0.76, "−0.3 to 0 eV": 0.61, "0 to 0.3 eV": 0.71, "0 to 1.5 eV": 0.72}, "shares_at_the_fermi_level_percent": {"Fe 3d": 61, "Mn 3d": 22, "Ga 4p": 9, "Ga 4s": 1, "the rest": 8}, "states_at_the_fermi_level_per_eV_per_atom_of_its_element": {"Fe 3d": 1.02, "Mn 3d": 0.72, "Ga 4s": 0.028, "Ga 4p": 0.3}}, "structure": {"cell": {"a": 3.628, "c": 7.751}, "sites": [["Fe", "4d", 0, 0.5, 0.25], ["Mn", "2a", 0, 0, 0], ["Ga", "2b", 0, 0, 0.5]], "relaxed_in": "r²SCAN", "starting_structure": "a calculated one from the Materials Project"}, "ground_state": {"method": "r²SCAN", "program": "our DFT code", "energy_above_hull_meV_per_atom": 88, "magnetic_order": "antiferromagnetic", "kind_of_order_is_decided_in_this_method": false}, "notes_on_the_results": {"notes": ["Within 1.5 eV of the Fermi level the density of states, per eV and atom and averaged over about 0.1 eV, is highest (1.26) at the upper end of that range. Within 1.5 eV of the Fermi level it is lowest (0.49) at +0.90 eV.", "The remaining notes are on the crystal's structure and ground state.", "The crystal's relaxation began in space group Fm-3m with 4 atoms in the primitive cell, and didn't keep that symmetry.", "The magnetic order is undecided, since a start with parallel spins from this structure ends lower.", "Relaxed from the crystal's structure, a start with parallel spins ends as low or lower, so the magnetic order is in doubt."]}, "run_times": {"this_property": ["Our DFT code, r²SCAN single point with density of states (8 atoms, 500 k-points, 2,916-point k-mesh for the density of states, spin-polarised): 67 s on 16 vCPUs (AMD EPYC)."]}}